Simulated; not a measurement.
{"formula": "Mg2SnGeP4", "space_group": "I-4", "property": "point defect", "of": {"defect": "V on Sn's site"}, "method": {"name": "r²SCAN supercell at one k-point, searched from several starting structures in PBEsol, corrected for its size, and set against HSE06's band edges", "program": "VASP 6.6.1, with our DFT code for the band edges and the permittivity, and pydefect 0.10.1 for the correction", "known_error": "Twenty-nine levels of Ti to Cu, nearly all in tetrahedral semiconductors, were 0.2 eV from measured ones on average, but both in gaps of over 3.5 eV were 0.8 too high; formation energies were 0.5 eV off for Schottky and Frenkel pairs, nearly all in halides, and a like calculation of neutral oxygen vacancies was 0.8 eV off."}, "notes": ["Charges from +1 to −3 were calculated, in a supercell of 48 atoms whose images lie 10.8 Å apart. There, at one mean-value k-point, away from Γ, VASP relaxed 23 defect structures with PBEsol, and then, with r²SCAN, the best at each charge that the defect held. A relaxation stops, often at its first step in the second functional, once it is predicted to gain under 4 meV more in the first or 8 meV in the second, and that gain is counted. One that runs out of steps may have up to 50 meV left. The size correction (after Kumagai and Oba) uses a static permittivity of 10.5 to 11.1 by axis.", "Where V has a partly filled d or f shell, its levels are less sure, since r²SCAN misplaces such a shell.", "The remaining notes are on the crystal's structure and ground state.", "The gap in r²SCAN is typically 20 to 30% too narrow, by our tests."], "caution": "Some of these results are doubtful; see the notes after them.", "values": {"host_band_gap_eV": 2.27, "stable_charges": [1, 0, -1], "transition_levels": [{"charges": "+1/0", "above_valence_band_eV": 0.37, "below_conduction_band_eV": 1.9}, {"charges": "0/-1", "above_valence_band_eV": 1.14, "below_conduction_band_eV": 1.13}], "formation_energy_with_fermi_level_at_valence_band_top_eV": {"+1": 1.32, "0": 1.69, "-1": 2.83, "-2": 5.26, "-3": 8.21}, "formation_energy_with_fermi_level_in_mid_gap_eV": 1.69, "growth_for_these_energies": {"favours_the_defect": "most", "chemical_potentials_from_elements_at_0_K_eV": {"V": -1.65, "Sn": -0.04}, "in_equilibrium_with": ["the phases into which the crystal would decompose, in its place", "solid Mg₃P₂ from the Materials Project", "solid MgP₄ from the Materials Project", "solid MgSnP₂ from the Materials Project", "solid VP from the Materials Project"]}, "unpaired_electrons": {"+1": 0, "0": 1, "-1": 2}, "capture_of_a_carrier": {"charge_before": -1, "captures": "hole", "zero_phonon_line_eV": 1.14, "relaxation_energy_eV": 0.16, "mean_phonon_energy_meV": 39, "huang_rhys_factor": 4.0, "classical_barrier_to_nonradiative_capture_eV": 1.52, "emission_peak_if_radiative_eV": 0.98, "emission_width_at_300_K_eV": 0.23}}, "structure": {"cell": {"a": 5.827, "c": 11.085}, "sites": [["Mg", "2a", 0, 0, 0], ["Mg", "2c", 0, 0.5, 0.25], ["Sn", "2b", 0, 0, 0.5], ["Ge", "2d", 0, 0.5, 0.75], ["P", "8g", 0.2329, 0.2652, 0.6309]], "relaxed_in": "r²SCAN", "starting_structure": "a calculated one from the Open Quantum Materials Database"}, "ground_state": {"method": "r²SCAN", "program": "our DFT code", "energy_above_hull_meV_per_atom": 7, "magnetic_order": "none"}, "notes_on_the_results": {"notes": ["Aligned by the mean electrostatic potential, HSE06's valence-band top lies 0.28 eV below r²SCAN's, and its conduction-band bottom 0.11 eV above r²SCAN's, whose gap is 1.89 eV with the supercell's settings. These values leave out spin–orbit coupling, which hardly changes the ground state's gap. Unless it is said below, a deep level stays put while those edges move, so its depth changes by that edge's shift.", "At a charge of +1, it has 4 P at 2.29 Å, where Sn had 4 P at 2.52 Å. At a charge of 0, with one unpaired electron and 80% of the atoms' spin on one V, it has 4 P at 2.32 Å, where Sn had 4 P at 2.52 Å. At a charge of −1, with two unpaired electrons and 87% of the atoms' spin on one V, it has 4 P at 2.37 Å, where Sn had 4 P at 2.52 Å.", "These energies put the crystal 7 meV per atom above its competing phases of other formulas, which is within the functional's error, so it is taken as level with them, which narrows the chemical potentials' range or fixes them.", "At a charge of −1 the defect can capture a hole from the valence-band top, which frees 1.14 eV. The atoms then move, by 1.2 amu^½ Å in mass-weighted distance, and give 0.16 eV to phonons, so the emission peaks at 0.98 eV. Of that relaxation, 0.05 eV is the correction for the cell's size, mostly for the ions' polarisation beyond it. The motion and its forces are only those within the cell. By the forces that set off that motion, the phonons' mean energy is 39 meV, and so the Huang–Rhys factor is 4.0. That makes the band 0.19 eV wide at half its height in the cold, and 0.23 eV at 300 K. The two states' parabolas cross 1.5 eV up, which is the classical barrier to capture without light. Any error in HSE06's gap passes into these energies. Stiff modes rule the phonons' mean energy, so the Huang–Rhys factor is a lower bound. This isn't the light of a transition within V's own d or f shells, which wasn't calculated. In our tests in GaN, this method's emission peaks were 0.15 to 0.9 eV too low.", "The size correction reaches 1.9 eV, so the energy at a charge of −3 is less sure. Only the nearest neighbours are listed, so longer bonds may be left out."]}, "run_times": {"this_property": ["Our DFT code, r²SCAN single point (8 atoms, 4×4×4 k-mesh): 5 s on 4 vCPUs (Intel Xeon 6975P-C).", "Our DFT code, HSE06 single point with band energies (8 atoms, 4×4×4 k-mesh, bands at 2 k-points): 51 s on 16 vCPUs (AMD EPYC).", "Our DFT code, r²SCAN single point with band energies (8 atoms, 5×5×5 k-mesh, bands at 4 k-points): 8 s on 4 vCPUs (AMD EPYC).", "Our DFT code, r²SCAN DFPT Γ-point phonons, permittivity and Born charges with their ground state (8 atoms, 75 k-points, 7×7×7 k-mesh for the density and further k-points of its own for the field's response): 69 s on 4 vCPUs (AMD EPYC 9R45).", "pydefect, finite-size charge corrections, 27 runs: 2 to 3 s each on 4 vCPUs, summing to 64 s.", "Its runs, timed or not, include those on the perfect crystal, and any on an element, but not those behind its hull of competing phases."]}}